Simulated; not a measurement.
{"formula": "Sr4GeTe5", "space_group": "I4", "property": "band gap under pressure", "method": {"name": "r²SCAN+rVV10, from cells of slightly less and more volume with the shape and atoms relaxed, at 0 K", "program": "dft", "known_error": "In our tests of r²SCAN on nine mostly stiff crystals without moments, the gap's dE/d ln V was on average 1.0 eV from the measured one and its dE/dP 7 meV per GPa, though a soft crystal's error per GPa can be many times that."}, "notes": ["The slopes leave out spin–orbit coupling, which can change them.", "The remaining notes are on the crystal's structure and ground state.", "The gap in r²SCAN+rVV10 is typically 20 to 30% too narrow, by our tests.", "With spin–orbit coupling a gap in r²SCAN+rVV10 is usually too narrow, so it needn't be nearer the real one than the gap without."], "structure": {"cell": {"a": 10.361, "c": 6.616}, "sites": [["Sr", "8c", 0.0971, 0.301, 0], ["Ge", "2a", 0, 0, 0.4568], ["Te", "2a", 0, 0, 0.0395], ["Te", "8c", 0.0957, 0.2864, 0.4991]], "relaxed_in": "r²SCAN+rVV10", "starting_structure": "a calculated one from the Alexandria database"}, "values": {"gap_slope_with_pressure_meV_per_GPa": -67.1, "gap_slope_with_log_volume_eV": 2.41, "least_direct_gap_slope_with_log_volume_eV": 2.03, "hydrostatic_bulk_modulus_GPa": 35.9}, "ground_state": {"method": "r²SCAN+rVV10", "program": "dft", "energy_above_hull_meV_per_atom": 57, "band_gap_eV": 2.17, "band_gap_with_spin_orbit_eV": 1.96, "magnetic_order": "none"}, "notes_on_the_results": {"notes": ["With 2% less and more volume (steps of 0.02 in ln V), and the shape and atoms relaxed, the pressure changes by +0.75 and −0.69 GPa, which is a bulk modulus of 35.9 GPa. Each 1% of volume changes a by 0.32% and c by 0.36%.", "The r²SCAN+rVV10 gap changes by −50 meV when squeezed and by +46 meV when stretched, so dE/d ln V is 2.41 eV and dE/dP is −67.1 meV per GPa.", "The least direct gap changes by −42 meV when squeezed and by +39 meV when stretched, so its dE/d ln V is 2.03 eV and its dE/dP is −56.4 meV per GPa."]}, "run_times": {"this_property": ["r²SCAN+rVV10 relaxation in a fixed cell, 5 runs (10 atoms, 108 k-points): from 9 s (1 step) to 17 s (4 steps) on 16 vCPUs (AMD EPYC), summing to 63 s.", "r²SCAN+rVV10 single point with band energies, 3 runs (10 atoms, 32 k-points, bands at 20 k-points): 16 to 18 s each on 4 vCPUs (AMD EPYC), summing to 52 s.", "Together these used 20 vCPU-minutes."]}}